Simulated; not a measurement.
{"material": "amorphous Ga₀.₆Hf₀.₄O₁.₇ on GaN", "family": "amorphous insulators on GaN and silicon carbide", "design": {"channel": "GaN", "host": "Ga", "guest": "Hf", "share": 0.4, "nitrogen": 0}, "what": "one cell of amorphous Ga₀.₆Hf₀.₄O₁.₇", "formula": "Ga24Hf16O68", "method": "Quenched from the melt with the learned potential PET-MAD, which also gave the vibrations, and relaxed with its cell in r²SCAN (our DFT code). The gap with vibrations is from one snapshot, so its difference from the gap at rest is noisy. A gap is at Γ. It passes over one filled level for every 20 anions, and up to as many empty ones that are spread over fewer than ten atoms. The optical permittivity is from r²SCAN in VASP.", "check_against_measurements": {"summary": "Barriers for holes were compared with 18 photoemission values from three groups, mostly of simple oxides on GaN. A change of insulator within one group's values was 0.63 eV off, against 1.03 eV for predicting no change, but among the metal oxides alone it was hardly better than predicting no change. Barriers for electrons failed the same check (1.6 eV off, no better than no change), and oxynitrides, the interface's own dipole and the other properties are unchecked.", "properties": {"barrier for holes": {"bar": "missed, with an error in a change of 0.63 eV, where 0.5 was allowed and predicting no change gives 1.03", "least_change_taken_as_resolved": "0.65 eV"}}, "failed": {"barrier for electrons": "an error in a change of 1.63 eV, against a bar of 0.50 and 1.60 for predicting no change"}}, "known_limit": "Against 12 measured cases on GaN and SiC, ten of this method's conduction edges were within about 0.8 eV, as often high as low. MgO's was about 3 eV too low, and that of an oxide of Al and Ti 1.5 eV too high. So a change in the barrier for electrons between insulators was no better than predicting none.", "caveats": ["By our own rule, a cell is partly crystallised if its cations' strongest Bragg peak is over half a perfect crystal's. Glassy ones have 0.15 to 0.4 of it, and some lie between.", "The hybrid's gaps of these glasses can miss those of real films by about 2 eV either way. Silica's is 9.9 eV against a measured 8.9 (Afanas'ev and Stesmans, 2000), and MgO's barriers on GaN are 2.3 eV for holes and 0.1 for electrons, against a measured 1.2 and 2.8 (Supardan and colleagues, 2019)."], "quench_ps": 15.0, "partly_crystallised": false, "density_g_cm3": 6.767, "optical_permittivity_zz": 3.68, "gap_ev": {"r2scan": 3.26, "hse06": 4.334, "dielectric_dependent_pbe0": 5.283, "dielectric_dependent_pbe0_with_vibrations": 5.262}, "cations": {"Ga": {"anions_around": 4.458, "median_bond_angstrom": 1.886}, "Hf": {"anions_around": 6.312, "median_bond_angstrom": 2.12}}, "largest_force_left_ev_angstrom": 0.061, "structure_from_learned_potential": {"lattice_angstrom": [[11.16, 0.0, 0.0], [0.0, 11.16, 0.0], [0.0, 0.0, 11.16]], "sites_fractional": [["Hf", 0.3709, 0.1869, 0.2187], ["O", 0.4359, 0.2778, 0.37], ["O", 0.8775, 0.4101, 0.1424], ["Hf", 0.2699, 0.6533, 0.3136], ["Ga", 0.593, 0.0726, 0.8446], ["Hf", 0.0539, 0.7664, 0.1532], ["O", 0.4159, 0.0467, 0.3621], ["Ga", 0.1091, 0.8812, 0.4353], ["Ga", 0.0001, 0.7065, 0.6599], ["O", 0.5208, 0.3296, 0.5692], ["Ga", 0.7565, 0.5308, 0.1058], ["O", 0.8181, 0.9594, 0.1108], ["O", 0.1643, 0.0197, 0.9322], ["Ga", 0.3188, 0.0894, 0.9003], ["Ga", 0.4317, 0.2911, 0.7084], ["Ga", 0.6461, 0.0572, 0.1205], ["Hf", 0.8235, 0.7856, 0.4477], ["O", 0.9029, 0.8128, 0.2749], ["Ga", 0.6163, 0.6709, 0.9327], ["O", 0.4618, 0.0129, 0.9246], ["O", 0.9742, 0.531, 0.9153], ["O", 0.6568, 0.4304, 0.2009], ["O", 0.2918, 0.1877, 0.0404], ["Hf", 0.1448, 0.0917, 0.1054], ["O", 0.3202, 0.4558, 0.6082], ["O", 0.5908, 0.9068, 0.1759], ["Ga", 0.129, 0.859, 0.8902], ["O", 0.8099, 0.297, 0.9084], ["O", 0.839, 0.1644, 0.6113], ["O", 0.3302, 0.2448, 0.8302], ["O", 0.5332, 0.3556, 0.0009], ["O", 0.1267, 0.7921, 0.7357], ["O", 0.549, 0.5704, 0.5137], ["O", 0.3685, 0.1596, 0.6024], ["Hf", 0.8995, 0.0278, 0.2686], ["O", 0.2979, 0.0033, 0.1672], ["O", 0.5921, 0.2182, 0.7653], ["O", 0.7506, 0.1436, 0.2213], ["O", 0.3141, 0.9602, 0.7632], ["Ga", 0.4487, 0.8654, 0.8107], ["O", 0.426, 0.7813, 0.3916], ["O", 0.7752, 0.8805, 0.6072], ["O", 0.2385, 0.9113, 0.5354], ["Hf", 0.7416, 0.793, 0.1568], ["Ga", 0.1685, 0.493, 0.5321], ["O", 0.1391, 0.3662, 0.0155], ["O", 0.3783, 0.7169, 0.7154], ["Hf", 0.4217, 0.9035, 0.2503], ["O", 0.9956, 0.7849, 0.5134], ["Ga", 0.7322, 0.8142, 0.7587], ["O", 0.6003, 0.9277, 0.7593], ["O", 0.7441, 0.3502, 0.433], ["Ga", 0.867, 0.0598, 0.979], ["O", 0.718, 0.4305, 0.6948], ["O", 0.9348, 0.2114, 0.3249], ["Hf", 0.6504, 0.3723, 0.8734], ["O", 0.7025, 0.0828, 0.9647], ["O", 0.2057, 0.7685, 0.0052], ["O", 0.7882, 0.969, 0.3979], ["O", 0.5185, 0.1453, 0.1498], ["O", 0.1118, 0.1218, 0.6157], ["O", 0.0456, 0.961, 0.1693], ["Ga", 0.498, 0.4579, 0.1437], ["O", 0.2596, 0.4811, 0.3866], ["O", 0.1802, 0.1876, 0.2705], ["O", 0.7155, 0.5307, 0.9399], ["O", 0.7419, 0.7866, 0.9393], ["O", 0.0314, 0.3215, 0.8028], ["Ga", 0.3699, 0.5502, 0.7409], ["Ga", 0.4715, 0.1501, 0.4735], ["Ga", 0.895, 0.6838, 0.9289], ["Hf", 0.9633, 0.3523, 0.9915], ["O", 0.471, 0.7549, 0.9321], ["O", 0.623, 0.1221, 0.5299], ["Ga", 0.2549, 0.7699, 0.623], ["Hf", 0.6958, 0.2898, 0.5869], ["O", 0.9743, 0.1671, 0.0554], ["Ga", 0.6723, 0.5773, 0.6301], ["O", 0.363, 0.3609, 0.163], ["Ga", 0.754, 0.0294, 0.5466], ["O", 0.8722, 0.6616, 0.1036], ["O", 0.9285, 0.0442, 0.8293], ["O", 0.0647, 0.553, 0.658], ["Ga", 0.2578, 0.0433, 0.6324], ["Hf", 0.0838, 0.2007, 0.419], ["O", 0.8788, 0.7239, 0.766], ["Ga", 0.3473, 0.6935, 0.028], ["O", 0.0863, 0.3514, 0.5046], ["O", 0.9927, 0.8126, 0.9759], ["O", 0.6297, 0.6795, 0.7536], ["O", 0.2136, 0.6652, 0.5021], ["O", 0.248, 0.5016, 0.8451], ["O", 0.3977, 0.5389, 0.0279], ["O", 0.4597, 0.5491, 0.2978], ["Hf", 0.7832, 0.3106, 0.2668], ["O", 0.141, 0.6194, 0.1958], ["O", 0.3696, 0.7425, 0.1813], ["O", 0.0295, 0.0209, 0.4077], ["Ga", 0.0897, 0.4815, 0.8057], ["Hf", 0.9803, 0.1726, 0.7248], ["Ga", 0.5465, 0.6702, 0.3774], ["O", 0.1681, 0.8112, 0.3034], ["O", 0.6306, 0.6552, 0.1078], ["O", 0.4863, 0.4428, 0.7827], ["Hf", 0.3132, 0.3707, 0.9821], ["O", 0.7928, 0.6424, 0.5416], ["O", 0.6898, 0.7326, 0.3286], ["Hf", 0.4252, 0.4391, 0.4481]]}, "structure_after_r2scan": {"lattice_angstrom": [[11.117, -0.101, 0.099], [-0.101, 10.932, 0.054], [0.099, 0.054, 11.344]], "sites_fractional": [["Hf", 0.3831, 0.1832, 0.2183], ["O", 0.4383, 0.276, 0.3731], ["O", 0.879, 0.4107, 0.138], ["Hf", 0.2638, 0.6486, 0.3156], ["Ga", 0.6049, 0.0679, 0.8463], ["Hf", 0.0556, 0.7776, 0.1593], ["O", 0.4253, 0.0427, 0.3587], ["Ga", 0.114, 0.8878, 0.4373], ["Ga", 0.9978, 0.7092, 0.6612], ["O", 0.5237, 0.3319, 0.5695], ["Ga", 0.758, 0.5279, 0.0972], ["O", 0.8162, 0.95, 0.1221], ["O", 0.1694, 0.0282, 0.9371], ["Ga", 0.3273, 0.087, 0.9022], ["Ga", 0.4382, 0.2849, 0.7092], ["Ga", 0.6563, 0.0554, 0.1137], ["Hf", 0.8285, 0.7848, 0.4501], ["O", 0.9078, 0.8071, 0.2795], ["Ga", 0.6115, 0.6756, 0.9347], ["O", 0.4678, 0.0073, 0.9208], ["O", 0.9779, 0.5368, 0.9245], ["O", 0.6548, 0.4262, 0.1927], ["O", 0.3153, 0.1842, 0.0409], ["Hf", 0.145, 0.1224, 0.0977], ["O", 0.3138, 0.4527, 0.6106], ["O", 0.5868, 0.9042, 0.1735], ["Ga", 0.128, 0.8704, 0.8867], ["O", 0.7994, 0.3029, 0.9171], ["O", 0.8403, 0.1681, 0.6082], ["O", 0.332, 0.2435, 0.8297], ["O", 0.5218, 0.3636, 0.9933], ["O", 0.1253, 0.7935, 0.7378], ["O", 0.5435, 0.5728, 0.5188], ["O", 0.3777, 0.1531, 0.6052], ["Hf", 0.9045, 0.033, 0.2652], ["O", 0.3016, 0.0081, 0.168], ["O", 0.5958, 0.2171, 0.7674], ["O", 0.754, 0.1427, 0.2218], ["O", 0.311, 0.9565, 0.7678], ["Ga", 0.4491, 0.8628, 0.8056], ["O", 0.4146, 0.7773, 0.388], ["O", 0.7775, 0.8792, 0.6057], ["O", 0.2426, 0.9119, 0.5368], ["Hf", 0.7338, 0.788, 0.1709], ["Ga", 0.1629, 0.489, 0.5373], ["O", 0.1375, 0.3185, 0.0289], ["O", 0.3753, 0.7157, 0.7115], ["Hf", 0.4155, 0.9009, 0.2458], ["O", 0.9985, 0.7891, 0.5164], ["Ga", 0.7309, 0.8138, 0.7558], ["O", 0.6002, 0.9282, 0.7512], ["O", 0.7459, 0.3564, 0.4279], ["Ga", 0.8853, 0.0115, 0.9717], ["O", 0.72, 0.4308, 0.6944], ["O", 0.9411, 0.2204, 0.3159], ["Hf", 0.6469, 0.3773, 0.8699], ["O", 0.719, 0.0613, 0.9586], ["O", 0.1885, 0.7679, 0.0039], ["O", 0.7936, 0.9695, 0.3979], ["O", 0.534, 0.1528, 0.1451], ["O", 0.1188, 0.1223, 0.6138], ["O", 0.0525, 0.9739, 0.1699], ["Ga", 0.4958, 0.4669, 0.1457], ["O", 0.2534, 0.4724, 0.391], ["O", 0.1884, 0.1959, 0.2677], ["O", 0.7159, 0.5379, 0.9367], ["O", 0.738, 0.7933, 0.9313], ["O", 0.0278, 0.3236, 0.8098], ["Ga", 0.3649, 0.5463, 0.741], ["Ga", 0.4751, 0.1447, 0.4727], ["Ga", 0.8908, 0.6932, 0.9298], ["Hf", 0.9573, 0.3378, 0.9908], ["O", 0.4622, 0.7515, 0.9287], ["O", 0.6265, 0.1231, 0.5271], ["Ga", 0.2517, 0.7666, 0.622], ["Hf", 0.6994, 0.2939, 0.5814], ["O", 0.9625, 0.152, 0.0492], ["Ga", 0.6668, 0.5778, 0.6317], ["O", 0.3642, 0.3611, 0.1659], ["Ga", 0.7572, 0.0304, 0.544], ["O", 0.8681, 0.6698, 0.0989], ["O", 0.9389, 0.0481, 0.818], ["O", 0.0639, 0.5546, 0.6632], ["Ga", 0.2589, 0.0416, 0.6377], ["Hf", 0.0873, 0.2078, 0.4107], ["O", 0.8781, 0.7245, 0.7679], ["Ga", 0.3337, 0.6956, 0.0259], ["O", 0.0725, 0.3467, 0.5184], ["O", 0.9784, 0.8475, 0.9692], ["O", 0.6247, 0.6784, 0.7545], ["O", 0.2089, 0.6621, 0.5021], ["O", 0.2443, 0.4972, 0.8517], ["O", 0.3869, 0.5409, 0.0338], ["O", 0.4587, 0.5476, 0.3033], ["Hf", 0.7826, 0.3127, 0.2646], ["O", 0.1308, 0.6224, 0.2035], ["O", 0.3598, 0.7389, 0.1775], ["O", 0.033, 0.028, 0.4072], ["Ga", 0.0852, 0.4876, 0.81], ["Hf", 0.9855, 0.1791, 0.714], ["Ga", 0.5398, 0.6725, 0.3856], ["O", 0.1704, 0.8165, 0.3058], ["O", 0.6252, 0.6516, 0.1076], ["O", 0.4863, 0.4444, 0.7767], ["Hf", 0.3191, 0.3669, 0.9843], ["O", 0.7939, 0.6395, 0.5449], ["O", 0.6864, 0.7327, 0.3378], ["Hf", 0.4213, 0.4361, 0.4527]]}, "run_times": ["r²SCAN and HSE06 on the channel's crystal in our DFT code (4 atoms): 11 s on 16 vCPUs (Intel Xeon).", "melt, quench and vibrations of the glass with PET-MAD, 6 runs (108 atoms): 5,828 to 6,264 s each on 4 vCPUs (AMD EPYC).", "r²SCAN relaxation of the glass in our DFT code, 6 runs (108 atoms): 236 to 1,474 s each on 16 vCPUs (AMD EPYC, Intel Xeon).", "levels of the glass in our DFT code, once with HSE06 and twice with dielectric-dependent PBE0, 6 runs (108 atoms): 441 to 980 s each on 16 vCPUs (AMD EPYC, Intel Xeon).", "melt and quench of the insulator on the channel with PET-MAD, 10 runs (293 atoms): 971 to 2,574 s each on 16 vCPUs (AMD EPYC, Intel Xeon).", "r²SCAN relaxation of the stack in our DFT code, 10 runs (383 atoms): 378 to 1,233 s each on 16 vCPUs (AMD EPYC, Intel Xeon)."]}